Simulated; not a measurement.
{"series": "A molecule parts over two of the surface's atoms (the etchant: HF; the surface: hydroxylated monoclinic ZrO₂(001), with 7.5 bridging OH per nm²; the atoms to which its halves are drawn: Zr and OH)", "what_changes": "the proton's relay", "about": "These values are gathered from the members' own records, and the series may have further members that aren't given here. A pair of members is compared in the methods that have both. The methods disagree on it if two put it in opposite orders, each by more than any stated margin, and it's otherwise too close to tell if one is within that margin. Signs are counted likewise. A percentage is null where the mean size is within the margin. Agreement between methods doesn't show that they're right.", "quantities": [{"quantity": "the adsorption energy, in eV"}, {"quantity": "the reaction energy, in eV", "methods_and_checks": ["Plane-wave PAW DFT on slabs in VASP 6.6.1, with no zero-point terms. A learned potential proposed the structures, r²SCAN+rVV10 converged them, and any other method is a single point on those. This sort of step hasn't been checked against measurements. Where 17 saddles from the same search were set against experiments, mostly for small molecules on silicon and metals, r²SCAN+rVV10's energy from the gas was off by 0.38 eV on average (70% of their mean size), and too low in 16. These checks, and any counts of repeated searches, are from calculations in our DFT code, another code. The quickest 26 of 28 steps that were searched afresh in both codes had the same sort of outcome, though in one a search found only a part of the path. Their r²SCAN+rVV10 barriers and other energies differed by a mean 0.018 eV (under 2%), and by at most 0.05 eV but for two reaction energies (0.13 and 0.28 eV), whose searches probably found different products. The other 2 weren't compared. RPBE has no dispersion term, so can put a state that dispersion binds, as it does a large adsorbed molecule, far too high. The methods' agreement is therefore also counted without it. A relay comes back unchanged, so it can't change this energy. Any differences here only show which forms of the surface and the product each case's search found."], "members": [{"member": "HF", "note": "It's to the lowest product found. The path's own is +0.18 eV in r²SCAN+rVV10.", "r²SCAN+rVV10": -0.49, "HSE06-D3(BJ)": -0.43, "rev-vdW-DF2": -0.46, "RPBE": -0.59}, {"member": "H₂O", "note": "Its own record lists a doubt. It's to the lowest product found, which is at another bond or site than the path. The path's own is +0.11 eV in r²SCAN+rVV10.", "r²SCAN+rVV10": -0.49, "HSE06-D3(BJ)": -0.42, "rev-vdW-DF2": -0.46, "RPBE": -0.59}, {"member": "NH₃", "note": "Its own record lists a doubt. It's to the lowest product found, which is at another bond or site than the path. The path's own is +0.30 eV in r²SCAN+rVV10. The lowest product also has Zr99–O114 formed, and Zr97–O114 parted, which its energy includes.", "r²SCAN+rVV10": -0.49, "HSE06-D3(BJ)": -0.42, "rev-vdW-DF2": -0.46, "RPBE": -0.59}], "agreement": {"margin": 0.03, "all methods but RPBE": {"on_each_member's_sign": {"agree": 3, "disagree": 0}, "on_each_pair's_order": {"agree": 0, "disagree": 0, "too_close_to_tell": 3}}, "all methods": {"on_each_member's_sign": {"agree": 3, "disagree": 0}, "on_each_pair's_order": {"agree": 0, "disagree": 0, "too_close_to_tell": 3}}, "HSE06-D3(BJ) against r²SCAN+rVV10": {"on_each_member's_sign": {"agree": 3, "disagree": 0}, "on_each_pair's_order": {"agree": 0, "disagree": 0, "too_close_to_tell": 3}, "mean_difference": 0.0667, "mean_absolute_difference_as_percent_of_the_mean_size": 13.6, "mean_absolute_difference_in_changes_between_members_as_percent_of_their_mean_size": null}, "rev-vdW-DF2 against r²SCAN+rVV10": {"on_each_member's_sign": {"agree": 3, "disagree": 0}, "on_each_pair's_order": {"agree": 0, "disagree": 0, "too_close_to_tell": 3}, "mean_difference": 0.03, "mean_absolute_difference_as_percent_of_the_mean_size": 6.1, "mean_absolute_difference_in_changes_between_members_as_percent_of_their_mean_size": null}, "RPBE against r²SCAN+rVV10": {"on_each_member's_sign": {"agree": 3, "disagree": 0}, "on_each_pair's_order": {"agree": 0, "disagree": 0, "too_close_to_tell": 3}, "mean_difference": -0.1, "mean_absolute_difference_as_percent_of_the_mean_size": 20.4, "mean_absolute_difference_in_changes_between_members_as_percent_of_their_mean_size": null}}}]}